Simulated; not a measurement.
{"formula": "La4GaSbO", "space_group": "Cmcm", "property": "electric field gradients and quadrupole couplings", "method": {"name": "r²SCAN+rVV10", "program": "dft", "known_error": "In our tests on 74 crystals, none a known magnet or with a U, 83 quadrupole couplings lay typically 10% from the measured ones, but small ones can be far off, and in four salts with nearly degenerate d orbitals Fe's Mössbauer splittings were mostly 1.6 to 3 times too large."}, "notes": ["The gradients are for atoms at rest. Vzz is the tensor's principal value of largest size. A coupling is the size of eQVzz/h, for the isotope's tabulated quadrupole moment Q (Stone, IAEA, INDC(NDS)-0833, 2021). A site's number counts its element's sites in the structure's order.", "Spin–orbit coupling is left out, which can move the gradients at and beside Sb. In our tests it moved some heavy elements' by next to nothing, and Bi's in Bi₂Se₃ by over half.", "The gradients are those of the magnetic state, whose order, uneven filling of the orbitals or slight distortion can give a site a gradient or an asymmetry that the structure's symmetry forbids. Where it makes a site's atoms differ, the largest is given. An NQR line leaves out the hyperfine field of that order, which would split it.", "The remaining notes are on the crystal's structure and ground state.", "r²SCAN+rVV10 can give a metal moments that are too large, or that the real one lacks, and can choose the wrong order."], "caution": "Some of these results are doubtful; see the notes after them.", "structure": {"cell": {"a": 6.701, "b": 17.756, "c": 6.661}, "sites": [["La", "4c", 0, 0.0589, 0.25], ["La", "4c", 0, 0.4242, 0.25], ["La", "8d", 0.25, 0.25, 0], ["Ga", "4c", 0, 0.8819, 0.25], ["Sb", "4c", 0, 0.6125, 0.25], ["O", "4c", 0, 0.2915, 0.25]], "relaxed_in": "r²SCAN+rVV10", "starting_structure": "a calculated one from the Alexandria database"}, "values": {"sites": {"La1": {"Vzz_1e21_V_per_m2": -0.94, "asymmetry": 0.32, "isotope": "139La", "quadrupole_coupling_size_MHz": 4.69, "highest_NQR_line_MHz": 0.994}, "La2": {"Vzz_1e21_V_per_m2": -10.9, "asymmetry": 0.23, "isotope": "139La", "quadrupole_coupling_size_MHz": 54.5, "highest_NQR_line_MHz": 11.6}, "La3": {"Vzz_1e21_V_per_m2": -17.7, "asymmetry": 0.62, "isotope": "139La", "quadrupole_coupling_size_MHz": 88.1, "highest_NQR_line_MHz": 18.1}, "Ga": {"Vzz_1e21_V_per_m2": -1.89, "asymmetry": 0.67, "isotope": "69Ga", "quadrupole_coupling_size_MHz": 7.83, "highest_NQR_line_MHz": 4.2}, "Sb": {"Vzz_1e21_V_per_m2": 5.76, "asymmetry": 0.13, "Vzz_axis": "along a", "isotope": "121Sb", "quadrupole_coupling_size_MHz": 75.6, "highest_NQR_line_MHz": 22.6}, "O": {"Vzz_1e21_V_per_m2": 0.22, "asymmetry": 0.3, "isotope": "17O", "quadrupole_coupling_size_MHz": 0.134, "highest_NQR_line_MHz": 0.039}}}, "ground_state": {"method": "r²SCAN+rVV10", "program": "dft", "energy_above_hull_meV_per_atom": 65, "magnetic_order": "ferromagnetic", "kind_of_order_is_decided_in_this_method": false}, "notes_on_the_results": {"notes": ["By Löwdin's projections, Sb's p orbital along the axis of Vzz holds 1.26 electrons, and the two across it 1.29 each on average. These counts move charge from anions to cations, so they compare only between sites with like neighbours, and to about 0.03 electron. In our tests an imbalance of under 0.2 electron followed the gradient poorly.", "At La1, La2, La3, Ga and O, a coarser mesh of k-points may change the gradient by up to a quarter, or by 0.04 × 10²¹ V/m² where it is small.", "The remaining notes are on the crystal's structure and ground state.", "The crystal's relaxation moved far from the starting structure.", "The magnetic order is undecided, since the lowest states are too close to rank with confidence."]}, "run_times": {"this_property": ["r²SCAN+rVV10 single point with electric field gradients, 2 runs (14 atoms, spin-polarised): 77 s (216 k-points) and 2.1 min (480 k-points) on 16 vCPUs (Intel Xeon).", "r²SCAN+rVV10 single point (14 atoms, 240 k-points, spin-polarised): 2.5 min on 16 vCPUs (Intel Xeon).", "Together these used 94 vCPU-minutes."]}}